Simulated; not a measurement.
{"series": "on Si₀.₅Ge₀.₅(100)-(2×1), with one H on each dimer atom: a precursor of Al binds at Si–H and loses Me as CH₄", "what_changes": "the rest of the precursor", "about": "These values are gathered from the members' own records, and the series may have further members that aren't given here. A pair of members is compared in the methods that have both. The methods disagree on it if two put it in opposite orders, each by more than any stated margin, and it's otherwise too close to tell if one is within that margin. Signs are counted likewise. A percentage is null where the mean size is within the margin. Agreement between methods doesn't show that they're right.", "quantities": [{"quantity": "the barrier from the lowest earlier minimum on the surface to the saddle, in eV", "methods_and_checks": ["Plane-wave PAW DFT on slabs in the DFT code, with no zero-point terms. A learned potential proposed the structures, r²SCAN+rVV10 converged them, and any other method is a single point on those. This sort of step hasn't been checked against measurements. Where 17 of our saddles' energies from the gas were set against experiments, mostly for small molecules on silicon and metals, r²SCAN+rVV10 was off by 0.38 eV on average (70% of their mean size), and too low in 16. On the same structures the error was 0.30 eV (55%) in rev-vdW-DF2, 0.28 eV (51%) in RPBE. RPBE has no dispersion term, so can put a state that dispersion binds, as it does a large adsorbed molecule, far too high. The methods' agreement is therefore also counted without it. A value “on a cluster” is a hybrid's on the slab, corrected to the named method on a cluster that is cut from it, and so isn't independent of that hybrid's."], "members": [{"member": "AlMe₂(OiPr) monomer", "r²SCAN+rVV10": 1.11, "CCSD(T) on a cluster": 1.46, "HSE06-D3(BJ)": 1.15, "rev-vdW-DF2": 1.1, "RPBE": 1.03, "ωB97M-V": 1.51}, {"member": "AlMe₃ monomer", "r²SCAN+rVV10": 0.91, "CCSD(T) on a cluster": 1.23, "HSE06-D3(BJ)": 0.95, "rev-vdW-DF2": 0.89, "RPBE": 0.95, "ωB97M-V": 1.28}], "agreement": {"margin": 0.03, "all methods but CCSD(T) on a cluster and RPBE": {"on_each_member's_sign": {"agree": 2, "disagree": 0}, "on_each_pair's_order": {"agree": 1, "disagree": 0}}, "all methods": {"on_each_member's_sign": {"agree": 2, "disagree": 0}, "on_each_pair's_order": {"agree": 1, "disagree": 0}}, "HSE06-D3(BJ) against r²SCAN+rVV10": {"on_each_member's_sign": {"agree": 2, "disagree": 0}, "on_each_pair's_order": {"agree": 1, "disagree": 0}, "mean_difference": 0.04, "mean_absolute_difference_as_percent_of_the_mean_size": 4.0, "mean_absolute_difference_in_changes_between_members_as_percent_of_their_mean_size": 0.0}, "rev-vdW-DF2 against r²SCAN+rVV10": {"on_each_member's_sign": {"agree": 2, "disagree": 0}, "on_each_pair's_order": {"agree": 1, "disagree": 0}, "mean_difference": -0.015, "mean_absolute_difference_as_percent_of_the_mean_size": 1.5, "mean_absolute_difference_in_changes_between_members_as_percent_of_their_mean_size": 5.0}, "ωB97M-V against r²SCAN+rVV10": {"on_each_member's_sign": {"agree": 2, "disagree": 0}, "on_each_pair's_order": {"agree": 1, "disagree": 0}, "mean_difference": 0.385, "mean_absolute_difference_as_percent_of_the_mean_size": 38.1, "mean_absolute_difference_in_changes_between_members_as_percent_of_their_mean_size": 15.0}, "CCSD(T) on a cluster against r²SCAN+rVV10": {"on_each_member's_sign": {"agree": 2, "disagree": 0}, "on_each_pair's_order": {"agree": 1, "disagree": 0}, "mean_difference": 0.335, "mean_absolute_difference_as_percent_of_the_mean_size": 33.2, "mean_absolute_difference_in_changes_between_members_as_percent_of_their_mean_size": 15.0}, "RPBE against r²SCAN+rVV10": {"on_each_member's_sign": {"agree": 2, "disagree": 0}, "on_each_pair's_order": {"agree": 1, "disagree": 0}, "mean_difference": -0.02, "mean_absolute_difference_as_percent_of_the_mean_size": 5.9, "mean_absolute_difference_in_changes_between_members_as_percent_of_their_mean_size": 60.0}}}, {"quantity": "the largest rise on the whole way from the reactants to the products, any desorption included, in eV", "methods_and_checks": ["Plane-wave PAW DFT on slabs in the DFT code, with no zero-point terms. A learned potential proposed the structures, r²SCAN+rVV10 converged them, and any other method is a single point on those. This sort of step hasn't been checked against measurements. Where 17 of our saddles' energies from the gas were set against experiments, mostly for small molecules on silicon and metals, r²SCAN+rVV10 was off by 0.38 eV on average (70% of their mean size), and too low in 16. On the same structures the error was 0.30 eV (55%) in rev-vdW-DF2, 0.28 eV (51%) in RPBE. RPBE has no dispersion term, so can put a state that dispersion binds, as it does a large adsorbed molecule, far too high. The methods' agreement is therefore also counted without it. A value “on a cluster” is a hybrid's on the slab, corrected to the named method on a cluster that is cut from it, and so isn't independent of that hybrid's."], "members": [{"member": "AlMe₂(OiPr) monomer", "r²SCAN+rVV10": 1.11, "CCSD(T) on a cluster": 1.46, "HSE06-D3(BJ)": 1.15, "rev-vdW-DF2": 1.1, "RPBE": 1.45, "ωB97M-V": 1.51}, {"member": "AlMe₃ monomer", "r²SCAN+rVV10": 0.91, "CCSD(T) on a cluster": 1.23, "HSE06-D3(BJ)": 0.95, "rev-vdW-DF2": 0.89, "RPBE": 1.19, "ωB97M-V": 1.28}], "agreement": {"margin": 0.03, "all methods but CCSD(T) on a cluster and RPBE": {"on_each_member's_sign": {"agree": 2, "disagree": 0}, "on_each_pair's_order": {"agree": 1, "disagree": 0}}, "all methods": {"on_each_member's_sign": {"agree": 2, "disagree": 0}, "on_each_pair's_order": {"agree": 1, "disagree": 0}}, "HSE06-D3(BJ) against r²SCAN+rVV10": {"on_each_member's_sign": {"agree": 2, "disagree": 0}, "on_each_pair's_order": {"agree": 1, "disagree": 0}, "mean_difference": 0.04, "mean_absolute_difference_as_percent_of_the_mean_size": 4.0, "mean_absolute_difference_in_changes_between_members_as_percent_of_their_mean_size": 0.0}, "rev-vdW-DF2 against r²SCAN+rVV10": {"on_each_member's_sign": {"agree": 2, "disagree": 0}, "on_each_pair's_order": {"agree": 1, "disagree": 0}, "mean_difference": -0.015, "mean_absolute_difference_as_percent_of_the_mean_size": 1.5, "mean_absolute_difference_in_changes_between_members_as_percent_of_their_mean_size": 5.0}, "ωB97M-V against r²SCAN+rVV10": {"on_each_member's_sign": {"agree": 2, "disagree": 0}, "on_each_pair's_order": {"agree": 1, "disagree": 0}, "mean_difference": 0.385, "mean_absolute_difference_as_percent_of_the_mean_size": 38.1, "mean_absolute_difference_in_changes_between_members_as_percent_of_their_mean_size": 15.0}, "CCSD(T) on a cluster against r²SCAN+rVV10": {"on_each_member's_sign": {"agree": 2, "disagree": 0}, "on_each_pair's_order": {"agree": 1, "disagree": 0}, "mean_difference": 0.335, "mean_absolute_difference_as_percent_of_the_mean_size": 33.2, "mean_absolute_difference_in_changes_between_members_as_percent_of_their_mean_size": 15.0}, "RPBE against r²SCAN+rVV10": {"on_each_member's_sign": {"agree": 2, "disagree": 0}, "on_each_pair's_order": {"agree": 1, "disagree": 0}, "mean_difference": 0.31, "mean_absolute_difference_as_percent_of_the_mean_size": 30.7, "mean_absolute_difference_in_changes_between_members_as_percent_of_their_mean_size": 30.0}}}, {"quantity": "the saddle's energy from the gas, in eV", "methods_and_checks": ["Plane-wave PAW DFT on slabs in the DFT code, with no zero-point terms. A learned potential proposed the structures, r²SCAN+rVV10 converged them, and any other method is a single point on those. This sort of step hasn't been checked against measurements. Where 17 of our saddles' energies from the gas were set against experiments, mostly for small molecules on silicon and metals, r²SCAN+rVV10 was off by 0.38 eV on average (70% of their mean size), and too low in 16. On the same structures the error was 0.30 eV (55%) in rev-vdW-DF2, 0.28 eV (51%) in RPBE. RPBE has no dispersion term, so can put a state that dispersion binds, as it does a large adsorbed molecule, far too high. The methods' agreement is therefore also counted without it. A value “on a cluster” is a hybrid's on the slab, corrected to the named method on a cluster that is cut from it, and so isn't independent of that hybrid's."], "members": [{"member": "AlMe₂(OiPr) monomer", "r²SCAN+rVV10": 0.52, "CCSD(T) on a cluster": 0.82, "HSE06-D3(BJ)": 0.44, "rev-vdW-DF2": 0.58, "RPBE": 1.45, "ωB97M-V": 0.84}, {"member": "AlMe₃ monomer", "r²SCAN+rVV10": 0.4, "CCSD(T) on a cluster": 0.67, "HSE06-D3(BJ)": 0.31, "rev-vdW-DF2": 0.42, "RPBE": 1.19, "ωB97M-V": 0.71}], "agreement": {"margin": 0.03, "all methods but CCSD(T) on a cluster and RPBE": {"on_each_member's_sign": {"agree": 2, "disagree": 0}, "on_each_pair's_order": {"agree": 1, "disagree": 0}}, "all methods": {"on_each_member's_sign": {"agree": 2, "disagree": 0}, "on_each_pair's_order": {"agree": 1, "disagree": 0}}, "HSE06-D3(BJ) against r²SCAN+rVV10": {"on_each_member's_sign": {"agree": 2, "disagree": 0}, "on_each_pair's_order": {"agree": 1, "disagree": 0}, "mean_difference": -0.085, "mean_absolute_difference_as_percent_of_the_mean_size": 18.5, "mean_absolute_difference_in_changes_between_members_as_percent_of_their_mean_size": 8.3}, "rev-vdW-DF2 against r²SCAN+rVV10": {"on_each_member's_sign": {"agree": 2, "disagree": 0}, "on_each_pair's_order": {"agree": 1, "disagree": 0}, "mean_difference": 0.04, "mean_absolute_difference_as_percent_of_the_mean_size": 8.7, "mean_absolute_difference_in_changes_between_members_as_percent_of_their_mean_size": 33.3}, "ωB97M-V against r²SCAN+rVV10": {"on_each_member's_sign": {"agree": 2, "disagree": 0}, "on_each_pair's_order": {"agree": 1, "disagree": 0}, "mean_difference": 0.315, "mean_absolute_difference_as_percent_of_the_mean_size": 68.5, "mean_absolute_difference_in_changes_between_members_as_percent_of_their_mean_size": 8.3}, "CCSD(T) on a cluster against r²SCAN+rVV10": {"on_each_member's_sign": {"agree": 2, "disagree": 0}, "on_each_pair's_order": {"agree": 1, "disagree": 0}, "mean_difference": 0.285, "mean_absolute_difference_as_percent_of_the_mean_size": 62.0, "mean_absolute_difference_in_changes_between_members_as_percent_of_their_mean_size": 25.0}, "RPBE against r²SCAN+rVV10": {"on_each_member's_sign": {"agree": 2, "disagree": 0}, "on_each_pair's_order": {"agree": 1, "disagree": 0}, "mean_difference": 0.86, "mean_absolute_difference_as_percent_of_the_mean_size": 187.0, "mean_absolute_difference_in_changes_between_members_as_percent_of_their_mean_size": 116.7}}}, {"quantity": "the adsorption energy, in eV", "methods_and_checks": ["Plane-wave PAW DFT on slabs in the DFT code, with no zero-point terms. A learned potential proposed the structures, r²SCAN+rVV10 converged them, and any other method is a single point on those. This sort of step hasn't been checked against measurements. Where 17 of our saddles' energies from the gas were set against experiments, mostly for small molecules on silicon and metals, r²SCAN+rVV10 was off by 0.38 eV on average (70% of their mean size), and too low in 16. On the same structures the error was 0.30 eV (55%) in rev-vdW-DF2, 0.28 eV (51%) in RPBE. RPBE has no dispersion term, so can put a state that dispersion binds, as it does a large adsorbed molecule, far too high. The methods' agreement is therefore also counted without it. A value “on a cluster” is a hybrid's on the slab, corrected to the named method on a cluster that is cut from it, and so isn't independent of that hybrid's."], "members": [{"member": "AlMe₂(OiPr) monomer", "r²SCAN+rVV10": -0.59, "CCSD(T) on a cluster": -0.64, "HSE06-D3(BJ)": -0.71, "rev-vdW-DF2": -0.52, "RPBE": 0.42, "ωB97M-V": -0.66}, {"member": "AlMe₃ monomer", "r²SCAN+rVV10": -0.52, "CCSD(T) on a cluster": -0.56, "HSE06-D3(BJ)": -0.64, "rev-vdW-DF2": -0.47, "RPBE": 0.24, "ωB97M-V": -0.57}], "agreement": {"margin": 0.03, "all methods but CCSD(T) on a cluster and RPBE": {"on_each_member's_sign": {"agree": 2, "disagree": 0}, "on_each_pair's_order": {"agree": 1, "disagree": 0}}, "all methods": {"on_each_member's_sign": {"agree": 0, "disagree": 2}, "on_each_pair's_order": {"agree": 0, "disagree": 1}}, "HSE06-D3(BJ) against r²SCAN+rVV10": {"on_each_member's_sign": {"agree": 2, "disagree": 0}, "on_each_pair's_order": {"agree": 1, "disagree": 0}, "mean_difference": -0.12, "mean_absolute_difference_as_percent_of_the_mean_size": 21.6, "mean_absolute_difference_in_changes_between_members_as_percent_of_their_mean_size": 0.0}, "rev-vdW-DF2 against r²SCAN+rVV10": {"on_each_member's_sign": {"agree": 2, "disagree": 0}, "on_each_pair's_order": {"agree": 1, "disagree": 0}, "mean_difference": 0.06, "mean_absolute_difference_as_percent_of_the_mean_size": 10.8, "mean_absolute_difference_in_changes_between_members_as_percent_of_their_mean_size": 28.6}, "ωB97M-V against r²SCAN+rVV10": {"on_each_member's_sign": {"agree": 2, "disagree": 0}, "on_each_pair's_order": {"agree": 1, "disagree": 0}, "mean_difference": -0.06, "mean_absolute_difference_as_percent_of_the_mean_size": 10.8, "mean_absolute_difference_in_changes_between_members_as_percent_of_their_mean_size": 28.6}, "CCSD(T) on a cluster against r²SCAN+rVV10": {"on_each_member's_sign": {"agree": 2, "disagree": 0}, "on_each_pair's_order": {"agree": 1, "disagree": 0}, "mean_difference": -0.045, "mean_absolute_difference_as_percent_of_the_mean_size": 8.1, "mean_absolute_difference_in_changes_between_members_as_percent_of_their_mean_size": 14.3}, "RPBE against r²SCAN+rVV10": {"on_each_member's_sign": {"agree": 0, "disagree": 2}, "on_each_pair's_order": {"agree": 0, "disagree": 1}, "mean_difference": 0.885, "mean_absolute_difference_as_percent_of_the_mean_size": 159.5, "mean_absolute_difference_in_changes_between_members_as_percent_of_their_mean_size": 357.1}}}, {"quantity": "the reaction energy, in eV", "methods_and_checks": ["Plane-wave PAW DFT on slabs in the DFT code, with no zero-point terms. A learned potential proposed the structures, r²SCAN+rVV10 converged them, and any other method is a single point on those. This sort of step hasn't been checked against measurements. Where 17 of our saddles' energies from the gas were set against experiments, mostly for small molecules on silicon and metals, r²SCAN+rVV10 was off by 0.38 eV on average (70% of their mean size), and too low in 16. On the same structures the error was 0.30 eV (55%) in rev-vdW-DF2, 0.28 eV (51%) in RPBE. RPBE has no dispersion term, so can put a state that dispersion binds, as it does a large adsorbed molecule, far too high. The methods' agreement is therefore also counted without it. A value “on a cluster” is a hybrid's on the slab, corrected to the named method on a cluster that is cut from it, and so isn't independent of that hybrid's."], "members": [{"member": "AlMe₂(OiPr) monomer", "r²SCAN+rVV10": -0.81, "CCSD(T) on a cluster": -0.86, "HSE06-D3(BJ)": -0.99, "rev-vdW-DF2": -0.82, "RPBE": -0.34, "ωB97M-V": -0.76}, {"member": "AlMe₃ monomer", "r²SCAN+rVV10": -0.7, "CCSD(T) on a cluster": -0.73, "HSE06-D3(BJ)": -0.87, "rev-vdW-DF2": -0.73, "RPBE": -0.44, "ωB97M-V": -0.63}], "agreement": {"margin": 0.03, "all methods but CCSD(T) on a cluster and RPBE": {"on_each_member's_sign": {"agree": 2, "disagree": 0}, "on_each_pair's_order": {"agree": 1, "disagree": 0}}, "all methods": {"on_each_member's_sign": {"agree": 2, "disagree": 0}, "on_each_pair's_order": {"agree": 0, "disagree": 1}}, "HSE06-D3(BJ) against r²SCAN+rVV10": {"on_each_member's_sign": {"agree": 2, "disagree": 0}, "on_each_pair's_order": {"agree": 1, "disagree": 0}, "mean_difference": -0.175, "mean_absolute_difference_as_percent_of_the_mean_size": 23.2, "mean_absolute_difference_in_changes_between_members_as_percent_of_their_mean_size": 9.1}, "rev-vdW-DF2 against r²SCAN+rVV10": {"on_each_member's_sign": {"agree": 2, "disagree": 0}, "on_each_pair's_order": {"agree": 1, "disagree": 0}, "mean_difference": -0.02, "mean_absolute_difference_as_percent_of_the_mean_size": 2.6, "mean_absolute_difference_in_changes_between_members_as_percent_of_their_mean_size": 18.2}, "ωB97M-V against r²SCAN+rVV10": {"on_each_member's_sign": {"agree": 2, "disagree": 0}, "on_each_pair's_order": {"agree": 1, "disagree": 0}, "mean_difference": 0.06, "mean_absolute_difference_as_percent_of_the_mean_size": 7.9, "mean_absolute_difference_in_changes_between_members_as_percent_of_their_mean_size": 18.2}, "CCSD(T) on a cluster against r²SCAN+rVV10": {"on_each_member's_sign": {"agree": 2, "disagree": 0}, "on_each_pair's_order": {"agree": 1, "disagree": 0}, "mean_difference": -0.04, "mean_absolute_difference_as_percent_of_the_mean_size": 5.3, "mean_absolute_difference_in_changes_between_members_as_percent_of_their_mean_size": 18.2}, "RPBE against r²SCAN+rVV10": {"on_each_member's_sign": {"agree": 2, "disagree": 0}, "on_each_pair's_order": {"agree": 0, "disagree": 1}, "mean_difference": 0.365, "mean_absolute_difference_as_percent_of_the_mean_size": 48.3, "mean_absolute_difference_in_changes_between_members_as_percent_of_their_mean_size": 190.9}}}]}